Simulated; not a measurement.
{"formula": "Al4V2O9", "space_group": "P-3c1", "property": "band gap", "method": {"name": "HSE06, without phonons or spin–orbit coupling", "program": "dft", "known_error": "In our tests on seven magnetic oxides of Ti or V, HSE06's gap was 0.9 to 2.2 eV wider than the measured one."}, "notes": ["Whether the gap is direct is judged in the zone of the magnetic cell, which is twice as large as the crystal's primitive cell and folds its bands.", "Excitations within a partly filled d shell can absorb light far below this gap.", "The remaining notes are on the crystal's structure and ground state.", "r²SCAN+U can choose the wrong magnetic order, or give one to a crystal that really has none."], "structure": {"cell": {"a": 4.873, "c": 13.247}, "sites": [["Al", "4d", "1/3", "2/3", 0.018], ["Al", "4d", "1/3", "2/3", 0.3158], ["V", "4c", 0, 0, 0.1458], ["O", "6f", 0.3191, 0, 0.25], ["O", "12g", 0.027, 0.3766, 0.9185]], "relaxed_in": "r²SCAN+U (U = 1 eV on V)", "starting_structure": "a calculated one from the Alexandria database"}, "values": {"band_gap_eV": 2.63, "gap_type": "direct", "least_direct_gap_eV": 2.63, "sizes_of_the_largest_moments_within_atomic_spheres_μB": {"V": 1.53}}, "ground_state": {"method": "r²SCAN+U", "program": "dft", "energy_above_hull_meV_per_atom": 36, "band_gap_eV": 1.12, "magnetic_order": "antiferromagnetic"}, "run_times": {"this_property": ["HSE06 single point with band energies (60 atoms, 18 k-points, bands at 2 k-points, spin-polarised): 78 s on 32 vCPUs (AMD EPYC)."]}}